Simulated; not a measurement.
{"formula": "BaMg3", "space_group": "Fm-3m", "property": "plasma frequency and Fermi velocity", "method": {"name": "r²SCAN", "program": "The DFT code and BoltzTraP2 26.3.1", "known_error": "In our tests on 28 metals, its plasma frequencies missed the measured ones by 13% in the median and were mostly too high, most of all in the magnets Fe and FeSn, at 1.7 and 2.6 times the measured."}, "notes": ["BoltzTraP2 interpolated the bands from 2600 irreducible k-points. The sums over the Fermi surface are at 300 K, without spin–orbit coupling. The plasma frequency is Drude's, unscreened. All electrons are taken to have one mean free path λ, which isn't calculated. Correlations that make electrons heavier are left out."], "values": {"plasma_frequency_eV": 3.11, "rms_fermi_velocity_1e5_m_per_s": 4.41, "resistivity_times_mean_free_path_1e-16_ohm_m2": 24.1}, "structure": {"cell": {"a": 7.871}, "sites": [["Ba", "4a", 0, 0, 0], ["Mg", "4b", 0.5, 0.5, 0.5], ["Mg", "8c", 0.25, 0.25, 0.25]], "relaxed_in": "r²SCAN", "starting_structure": "a calculated one from the Alexandria database"}, "ground_state": {"method": "r²SCAN", "program": "dft", "energy_above_hull_meV_per_atom": 82, "magnetic_order": "none"}, "notes_on_the_results": {"notes": ["On their own k-mesh, these sums have 0.58 states per eV and atom at the Fermi level.", "The remaining notes are on the crystal's structure and ground state.", "Another structure of this formula, one from Alexandria in space group Cmcm, lies 10 meV per atom below the crystal."]}, "run_times": {"this_property": ["r²SCAN single point with band energies, 9 runs (4 atoms, 7×7×7 k-mesh): from 8 s (bands at 35 k-points) to 21 s (bands at 320 k-points) on 4 vCPUs (AMD EPYC), summing to 2.1 min.", "r²SCAN single point with band energies, 2 runs (4 atoms, 7×7×7 k-mesh): 10 s (bands at 969 k-points) and 13 s (bands at 2,600 k-points) on 16 vCPUs (AMD EPYC).", "BoltzTraP2, band interpolation and Boltzmann transport, 6 runs (4 atoms, 4 bands): from 8 s (165 irreducible k-points) to 2.0 min (2,600 irreducible k-points) on 4 vCPUs (AMD EPYC), summing to 3.0 min.", "Together these used 27 vCPU-minutes."]}}